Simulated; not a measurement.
{"formula": "CaVAsO6", "space_group": "P-31c", "property": "effective masses", "method": {"name": "r²SCAN without spin–orbit coupling or phonons, as the bare bands' conductivity masses, averaged over each edge's carriers at 300 K", "program": "The DFT code and BoltzTraP2 26.3.1", "known_error": "We have no test on bands as narrow as its holes', whose masses depend strongly on the functional, and whose real carriers often hop as small polarons, while in our tests the electrons' masses of 12 semiconductors were 8% off HSE06's."}, "notes": ["A carrier's mass is the harmonic mean over directions.", "The distance to the next band is the least at one k-point, among the states within 0.1 eV of the edge.", "Values are capped at 50 mₑ. A heavier mass is only rough, and the interpolation's noise can make it far too light.", "Coordinates of k are in the reciprocal axes of the conventional cell.", "The remaining notes are on the crystal's structure and ground state.", "The gap in r²SCAN is typically 20 to 30% too narrow, by our tests."], "values": {"electron_mass_mₑ": 1.4, "electron_masses_by_direction_mₑ": {"in the ab plane": 0.95, "along c": "over 50"}, "electron_density_of_states_mass_mₑ": 3.1, "effective_density_of_conduction_states_at_300_K_per_cm3": 1.4e+20, "conduction_bottom_at": "Γ", "distance_to_the_next_conduction_band_eV": 0.0, "hole_mass_mₑ": 4.3, "hole_masses_by_direction_mₑ": {"in the ab plane": 5.1, "along c": 3.2}, "hole_density_of_states_mass_mₑ": 11, "effective_density_of_valence_states_at_300_K_per_cm3": 9.6e+20, "valence_top_at": "near k = (0.37, 0, 0)", "distance_to_the_next_valence_band_eV": 0.0}, "structure": {"cell": {"a": 4.913, "c": 10.053}, "sites": [["Ca", "2b", 0, 0, 0], ["V", "2c", "1/3", "2/3", 0.25], ["As", "2d", "2/3", "1/3", 0.25], ["O", "12i", 0.0067, 0.383, 0.6476]], "relaxed_in": "r²SCAN", "starting_structure": "a calculated one from the Alexandria database"}, "ground_state": {"method": "r²SCAN", "program": "dft", "energy_above_hull_meV_per_atom": 62, "magnetic_order": "none"}, "notes_on_the_results": {"notes": ["Electrons, whose edge lies at Γ: 0.95 mₑ in the ab plane and 180 along c, with a harmonic mean of 1.42. Their density-of-states mass, with all bands and valleys, is 3.09 mₑ. At the edge's own wavevector, the next band lies 0.01 eV higher. Among the states within 0.1 eV of the edge, that vertical distance falls to zero."]}, "run_times": {"this_property": ["r²SCAN single point with band energies (18 atoms, 48 k-points, bands at 43 k-points): 13 s on 4 vCPUs (AMD EPYC).", "r²SCAN single point with band energies, 4 runs (18 atoms, 48 k-points): from 18 s (bands at 250 k-points) to 22 s (bands at 320 k-points) on 16 vCPUs (AMD EPYC), summing to 81 s.", "BoltzTraP2, band interpolation and Boltzmann transport (18 atoms, 8 bands, 516 irreducible k-points): 7 s on 4 vCPUs (Intel Xeon).", "Together these used 23 vCPU-minutes."]}}